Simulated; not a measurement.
{"formula": "NiCoP2O7", "space_group": "C2", "property": "magnetic ground state among collinear orders", "method": {"name": "r²SCAN+U (U = 2.4 eV on Ni and 2.3 eV on Co)", "program": "dft", "known_error": "On oxides and halides with a U in our tests, it told rightly whether a magnet has a net moment or is an antiferromagnet in 158 of 184, missed measured ordered moments by 0.3 μB on average, and gave an order to 10 of 11 that really have none. Its competing phases and elements may have used one too. Put on one zero, their energies agreed within 0.13 meV per atom in nine of ten, but about one magnetic run in fifty ended in another state."}, "notes": ["The moments are spins alone, and a site's is that within a sphere whose radius is about 0.4 of its atom's shortest bond.", "A label such as O2 counts that element's sites, in the structure's order.", "In our tests on oxides, the gap in r²SCAN with a U missed measured ones by 0.5 eV on average, and was about as often too wide as too narrow."], "caution": "Some of these results are doubtful; see the notes after them.", "structure": {"cell": {"a": 6.482, "b": 8.319, "c": 4.476, "beta": 103.02}, "sites": [["Ni", "2a", 0, 0, 0], ["Co", "2a", 0, 0.3722, 0], ["P", "4c", 0.2176, 0.6813, 0.4059], ["O", "2b", 0, 0.6611, 0.5], ["O", "4c", 0.1223, 0.1854, 0.2865], ["O", "4c", 0.2175, 0.8362, 0.2264], ["O", "4c", 0.2354, 0.5313, 0.2165]], "relaxed_in": "r²SCAN+U (U = 2.4 eV on Ni and 2.3 eV on Co)", "starting_structure": "a calculated one from the Open Quantum Materials Database"}, "values": {"magnetic_order": "antiferromagnetic", "kind_of_order_is_decided_in_this_method": true, "net_moment_μB_per_formula_unit": 0.0, "site_moments_μB": {"Ni": [1.74, -1.74], "Co": [2.64, -2.64], "O2": [0.05, -0.05]}, "list_of_orders": [{"order": "the ground state's order (spins opposed in none of the Co–Ni pairs at 3.10 Å, all at 3.41 Å and none of the Ni–Ni pairs at 4.48 Å)", "energy_meV_per_magnetic_atom": -3.8}, {"order": "spins opposed in all of the Co–Ni pairs at 3.10 Å, all at 3.41 Å and all of the Ni–Ni pairs at 4.48 Å", "energy_meV_per_magnetic_atom": -3.5}, {"order": "spins opposed in none of the Co–Ni pairs at 3.10 Å, half at 3.41 Å and none of the Ni–Ni pairs at 4.48 Å", "energy_meV_per_magnetic_atom": -2.9}, {"order": "Co opposed to Ni (spins opposed in all of the Co–Ni pairs at 3.10 Å, all at 3.41 Å and none of the Ni–Ni pairs at 4.48 Å)", "energy_meV_per_magnetic_atom": -1.7}, {"order": "parallel spins", "energy_meV_per_magnetic_atom": 0}]}, "ground_state": {"method": "r²SCAN+U", "program": "dft", "energy_above_hull_meV_per_atom": 10}, "notes_on_the_results": {"notes": ["By their coarse meshes of k-points, the list's energies can be several meV off.", "Spins are parallel out to 3.10 Å, and opposed in all of the Co–Ni pairs at 3.41 Å and in none of the Co–Co pairs at 4.48 Å. The spins form alternating (100) layers, 3.2 Å apart.", "This is the lowest state found from 13 collinear starts. The list's distances and energies, per Ni or Co atom, are from rougher runs with fewer k-points, on the structure relaxed from parallel spins. With the full k-points, and relaxed only where that promised a gain, this state lies 3.8 meV per Ni or Co atom below parallel spins. Relaxing this order promised next to no gain, so its structure is the one to which the parallel start relaxed. The list leaves out further states, from −2.8 up.", "The electrons with a U may settle in several states, and this is the lowest that a search found in this cell."]}}